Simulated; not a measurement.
{"formula": "Na2CdGeSe4", "space_group": "C2", "property": "spin–orbit splittings at the band edges", "method": {"name": "r²SCAN with spin–orbit coupling", "program": "dft", "known_error": "In our tests on 11 semiconductors with no atom heavier than tellurium, r²SCAN's split-off energies were typically 5% under the measured ones (in Carrier and Wei, arXiv:cond-mat/0403409), while its gaps are usually too narrow, and its spin splittings have had only one test against measurement (Sakano et al., arXiv:1205.3005)."}, "notes": ["The bands, and so the gap, were made self-consistent with spin–orbit coupling, with no atom moved.", "Coordinates of k are in the reciprocal axes of the conventional cell.", "The remaining notes are on the crystal's structure and ground state.", "The gap in r²SCAN+rVV10 is typically 20 to 30% too narrow, by our tests."], "caution": "The crystal's structure or ground state is in some doubt; see the notes after the results.", "structure": {"cell": {"a": 8.855, "b": 8.877, "c": 6.859, "beta": 129.79}, "sites": [["Na", "2a", 0, 0, 0], ["Na", "2b", 0, 0.2293, 0.5], ["Cd", "2a", 0, 0.4386, 0], ["Ge", "2b", 0, 0.6674, 0.5], ["Se", "4c", 0.2082, 0.5187, 0.4768], ["Se", "4c", 0.2034, 0.7807, 0.9083]], "relaxed_in": "r²SCAN+rVV10", "starting_structure": "a calculated one, made by putting other elements into a structure from the Materials Project or the Crystallography Open Database and relaxing it with the learned potential PET-OMat"}, "values": {"r²SCAN_gap_without_the_coupling_eV": 1.98, "r²SCAN_gap_with_the_coupling_eV": 1.96, "valence_top_at": "near k = (0.97, 0, −0.53)", "conduction_bottom_at": "Γ", "valence_spin_splitting_meV": 32, "valence_spin_splitting_coefficient_α_eV_Å": 0.32, "conduction_spin_splitting_meV": 0, "conduction_spin_splitting_coefficient_α_eV_Å": 0.09}, "ground_state": {"method": "r²SCAN+rVV10", "program": "dft", "energy_above_hull_meV_per_atom": 20, "magnetic_order": "none"}, "notes_on_the_results": {"notes": ["Without the coupling, neither edge is a threefold level that lies clear of the other bands, so no split-off energy is given.", "Spins at the valence edge: the band's two branches lie 32 meV apart. The edge lies 0.053 Å⁻¹ from the zone-boundary point k = (1, 0, −0.5), where time reversal makes them meet, and 6.4 meV higher than the band there. Near that point they part by 2αk, with a linear coefficient α of 0.32 eV Å along [1 0 1] and next to nothing across it. The spins keep mostly to one axis, roughly along [2 0 3]. Their component along it makes up 98% of their squared length, with each direction of k weighted by its splitting squared. Rashba's pattern makes up 13% of the spins' squared length, with the same weights.", "Spins at the conduction edge: the band's two branches lie within 1 meV of each other. Near Γ they part by 2αk, with a linear coefficient α of 0.09 eV Å across [0 1 0] and next to nothing along it. The spins circle round the point at right angles to k, in Rashba's pattern. Their component along any one axis makes up at most 54% of their squared length, with each direction of k weighted by its splitting squared. Rashba's pattern makes up 99% of the spins' squared length, with the same weights.", "The remaining notes are on the crystal's structure and ground state.", "The crystal's relaxation moved far from the starting structure."]}, "run_times": {"this_property": ["r²SCAN single point, 2 runs (8 atoms): 16 s (48 k-points) and 29 s (200 k-points) on 4 vCPUs (Intel Xeon).", "r²SCAN single point with band energies, 2 runs (8 atoms, 48 k-points): 29 s (bands at 20 k-points) and 60 s (bands at 106 k-points) on 4 vCPUs (Intel Xeon).", "r²SCAN+SOC single point with band energies (8 atoms, 48 k-points, with a search for the band edges over many further k-points): 50 s on 16 vCPUs (Intel Xeon).", "Together these used 22 vCPU-minutes."]}}